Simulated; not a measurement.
{"subject": "Segregation of O as an interstitial to the coincidence interface of B20 CoSi(001) with O-terminated α-quartz SiO2(0001)", "series": ["Guests as interstitials at the coincidence interface of B20 CoSi(001) with O-terminated α-quartz SiO2(0001), in which the guest changes", "O as an interstitial at the interfaces of CoSi (B20), in which the other material or the faces that meet changes"], "method": "Plane-wave PAW r²SCAN, at a cutoff of 540 eV, with no spin–orbit coupling, zero-point energy or entropy. The periodic cell has 281 sites and one guest for every 1.54 nm² of the interface, 8.8 Å from its images. Its size is fixed, and its second interface, whose atoms are held, is 11.4 Å away across the CoSi. The learned potential PET-MAD proposed forms at the interface from 66 starts. r²SCAN relaxed 7 of those forms, mostly the likeliest to be lowest. The perfect crystal, in a cell of 128 sites, was searched likewise. The potential also started the guest on the host's sites, with that atom pushed into a hole or onto the face, and in further holes. Forms that DFT found lower from those are included. Throughout, the perfect crystal included, the guest is an added atom. It may prefer another sort of site, which isn't compared here. A guest beside a vacancy wasn't tried, and a large one may lie lower there. Nor was it tried on the sites of the SiO2 or inside that, where it may lie lower. Relaxations ran to 0.015 eV/Å, looser than the program's default, on 3 k-points with a Gaussian smearing of 0.25 eV. Each energy is a single point on 18 k-points, at a smearing of 0.15 eV, with a search for lower electronic states, extrapolated to no smearing. In those the program solves a few k-points and interpolates to the rest, which isn't its default, and the search's trials take a coarser mesh. The other cells' meshes are about as dense. The other methods are such single points on r²SCAN's lowest structures, scaled to their own volume of CoSi: PBEsol (510 eV, lengths × 1.0007) and RPBE (510 eV, lengths × 1.0174). Neighbours are an element's atoms up to 1.25 times as far as its nearest. A segregation energy is a form's energy less that of the guest's lowest form in the perfect crystal, so a negative one means that the interface binds it. Whether the guest would dissolve or precipitate isn't tested.", "known_errors": "In our tests on 6 cases at interfaces, twice the area moved the lowest segregation energy by 0.04 eV on average (8% of the mean size, and at most 0.11 eV), and the change in the work of separation by 0.07 eV on average (8% of the mean size, and at most 0.18 eV). Harder searches on other potentials found a form over 0.05 eV lower, in the bulk or at the interface, in none of 20 random cases, and on the faces in 4 of 20. None of those tests had a compound wire or SiO2. An added guest in a conducting compound has many forms. ", "lab_check": "Too few measurements could be compared to pass or fail our segregation energies at interfaces. Against the only one, a loosely measured enthalpy at Al's interface with Al₂O₃, r²SCAN bound the guest too weakly, by 57% of the measured size.", "clean_interface": {"method": "r²SCAN", "surface_cells_of_wire_and_partner": [8, 7], "angle_between_their_shortest_lattice_vectors_deg": 0.0, "wire_strain_percent": 0, "partner_principal_strains_percent": [2.9, 1.8], "wire_thickness_A": 11.4, "partner_thickness_A": 11.0, "wire_atoms_in_a_full_layer": 32, "wire_atoms_added_at_the_interface": 2, "wires_outer_layers": [{"atoms": 34, "spacing_from_the_partners_first_layer_A": 1.99}], "pairs_across_the_interface": {"Co-O": {"shortest_A": 1.89, "within_2.3_A": {"pairs_per_nm2": 2.6, "mean_A": 2.13}}, "Co-Si": {"shortest_A": 3.05}, "Si-O": {"shortest_A": 1.63, "within_2.12_A": {"pairs_per_nm2": 9.1, "mean_A": 1.69}}, "Si-Si": {"shortest_A": 2.9}}, "work_of_separation_J_m2": 4.88, "parted_face": "The faces keep the interface's own arrangement or number of atoms, so they aren't both perfect.", "work_of_adhesion_against_a_perfect_face_J_m2": 4.32, "work_of_parting_one_layer_within_the_wire_J_m2": 3.19, "bonds_that_the_partners_bare_face_formed_A": {"O-O": [1.45, 1.45, 1.46, 1.61]}, "partner": "Every layer of it has distorted, by 0.24 to 0.76 Å.", "doubts": ["Some of these results are doubtful; see the notes after them."], "found_by": "learned potentials' searches over translations and the number of the wire's formula units, with the lowest forms relaxed in r²SCAN. The orientation and termination were chosen, and the interface was kept sharp.", "antisites": "The clean interface already has Si on a site of the crystal's Co (0.2 Å from the plane) and Co on a site of the crystal's Si (1.7 Å from the plane). Sites here are named by their atoms in the clean cell. So a guest or vacancy in such an atom's place is really on the other sublattice, and its binding includes that antisite's removal, while the other element in its place restores the crystal's order.", "notes_on_the_results": {"doubts": ["It has an electronic state 2.21 eV a cell below the one in which it was relaxed."]}}, "doubts": ["Some of these results are doubtful; see the notes after them."], "in_the_perfect_crystal": [{"form": "interstitial", "r²SCAN": {"nearest_site_of_the_clean_cell_A": 1.38, "guest_to_neighbours_A": {"Si": [1.7, 1.72], "Co": [1.83, 1.87]}, "guest_Voronoi_volume_A3": 7.9, "largest_move_of_the_host_A": 0.35, "guest_Bader_charge_e": -1.62}}, {"form": "interstitial", "r²SCAN": {"nearest_site_of_the_clean_cell_A": 1.24, "guest_to_neighbours_A": {"Si": [1.66, 1.89], "Co": [1.83, 1.94]}, "guest_Voronoi_volume_A3": 7.8, "largest_move_of_the_host_A": 0.46, "guest_Bader_charge_e": -1.56, "above_the_lowest_eV": 1.09}}], "at_the_interface": [{"form": "interstitial, 0.3 Å from the plane", "such_places_per_nm2": 0.65, "r²SCAN": {"nearest_site_of_the_clean_cell_A": 1.44, "guest_to_neighbours_A": {"Si": [1.71, 1.71], "Co": [1.98]}, "guest_Voronoi_volume_A3": 12.5, "largest_move_of_the_host_A": 0.96, "guest_Bader_charge_e": -1.63, "segregation_energy_eV": -4.63}}, {"form": "interstitial, 0.3 Å from the plane, towards the SiO2", "such_places_per_nm2": 0.65, "r²SCAN": {"nearest_site_of_the_clean_cell_A": 1.62, "guest_to_neighbours_A": {"Si": [1.66, 1.81], "Co": [2.05]}, "guest_Voronoi_volume_A3": 12.1, "largest_move_of_the_host_A": 0.5, "guest_Bader_charge_e": -1.6, "segregation_energy_eV": -4.14}}, {"form": "interstitial, on the plane", "such_places_per_nm2": 0.65, "r²SCAN": {"nearest_site_of_the_clean_cell_A": 1.49, "guest_to_neighbours_A": {"Si": [1.63], "Co": [1.95, 2.04]}, "guest_Voronoi_volume_A3": 13.2, "largest_move_of_the_host_A": 0.4, "guest_Bader_charge_e": -1.41, "segregation_energy_eV": -4.13}}, {"form": "interstitial, on the plane", "such_places_per_nm2": 0.65, "r²SCAN": {"nearest_site_of_the_clean_cell_A": 1.85, "guest_to_neighbours_A": {"Si": [1.71, 1.72], "Co": [2.1]}, "guest_Voronoi_volume_A3": 13.7, "largest_move_of_the_host_A": 0.81, "guest_Bader_charge_e": -1.59, "segregation_energy_eV": -4.1}}, {"form": "interstitial, 0.3 Å from the plane, towards the SiO2", "such_places_per_nm2": 0.65, "r²SCAN": {"nearest_site_of_the_clean_cell_A": 1.5, "guest_to_neighbours_A": {"Si": [1.72, 1.75], "Co": [2.03]}, "guest_Voronoi_volume_A3": 13.9, "largest_move_of_the_host_A": 0.7, "guest_Bader_charge_e": -1.6, "segregation_energy_eV": -3.86}}, {"form": "interstitial, 0.7 Å from the plane", "such_places_per_nm2": 0.65, "r²SCAN": {"nearest_site_of_the_clean_cell_A": 1.47, "guest_to_neighbours_A": {"Si": [1.68, 1.76], "Co": [2.0]}, "guest_Voronoi_volume_A3": 13.7, "largest_move_of_the_host_A": 0.39, "guest_Bader_charge_e": -1.61, "segregation_energy_eV": -3.74}}], "lowest_form": {"segregation_energy_eV": {"r²SCAN": -4.63, "PBEsol": -4.25}, "agreement": "The methods agree on the sign. In r²SCAN and PBEsol the interface binds the guest. They span 0.38 eV, or 8% of the largest."}, "cohesion": {"method": "The cell is parted between its two materials by 13 Å of vacuum, with a dipole correction, and relaxed. The change in the work of separation is the guest's energy on the faces less that in its lowest form at the interface (Rice and Wang's measure), so a positive one strengthens it and a negative one embrittles it. This is ideal brittle parting, with no plasticity, and it matters only as far as the guest gathers there. r²SCAN relaxed 6 of the potential's forms on the faces. The two materials stay joined at the cell's second interface.", "lab_check": "This sort missed its lab check, of the sign of a guest's effect on adhesion. With the guest in the lowest form that counted on either face, r²SCAN (in some cases r²SCAN+rVV10) had the right sign in 12 of 13 cases where it lowers a measured adhesion, and in 6 of 11 where it raises one (3 of 11 before we found values on oxides' faces unsound, and stopped counting them). With the guest kept on the wire's face those were 9 of 13 and 9 of 11. Most of the measurements are loose, and a bare face can be far more reactive than a real one.", "doubts": ["The bare oxygen-rich face is far more reactive than a real one, and the lowest way of pairing its oxygens wasn't searched for.", "Some of these results are doubtful; see the notes after them."], "with_the_guest_on_the_face_of_the_wire": {"form": "added, 0.7 Å beneath the outermost plane of the face of CoSi, though open to the vacuum", "r²SCAN": {"guest_to_neighbours_A": {"Si": [1.72, 1.73], "Co": [2.15]}, "largest_move_of_the_host_A": 0.27, "guest_Bader_charge_e": -1.63, "change_in_work_function_eV": -0.01, "segregation_energy_eV": -4.62}, "change_in_work_of_separation_eV_per_guest": {"r²SCAN": 0.01, "PBEsol": -0.14}, "at_this_coverage": {"r²SCAN": {"J_m2": 0.0, "percent_of_the_clean_work": 0.0}}, "agreement": "In PBEsol it lowers the work of this parting, which may not be the easiest. In r²SCAN the value is within 0.05 eV of zero. They span 0.15 eV, or 107% of the largest."}, "with_the_guest_on_the_face_of_the_other_material": "No value is given. That parting may be the easier one.", "notes_on_the_results": {"doubts": ["In r²SCAN, PBEsol and RPBE, on the faces, the cell without the guest is magnetic, and the guest can change its moments.", "The clean CoSi parts more easily within itself, so this isn't where the joint would break, and its own atoms may also gain by staying on the other face.", "So its faces are metastable, and the value of a guest that disturbs them is unsure by up to about 1.7 eV."]}}, "structure": {"about": "The lowest form at the interface, relaxed in r²SCAN, in Å, from the guest outwards. The interface is normal to z.", "cell": [[8.764, 0.0, 0.0], [-4.382, 17.529, 0.0], [0.449, 0.479, 22.386]], "atoms": "O 0.00 0.00 0.00; Si 0.80 1.41 0.55; Si -1.48 -0.79 -0.38; Co 1.12 -0.18 -1.62; O -0.65 2.12 1.07; O -1.87 -1.33 1.14; O 1.58 1.13 1.96; Co -2.08 2.07 -0.66; Co 1.12 -2.48 -1.51; Co 2.27 1.98 -1.04; Co -1.09 -1.42 -2.68; O 0.04 -1.41 2.97; Si -1.05 -2.28 2.18; Si 3.34 -0.15 -0.68; Si -1.82 0.92 -2.83; O 3.36 -0.54 0.93; O -0.38 -3.38 1.17; Co -3.23 -0.28 -1.63; Si 2.95 0.29 2.26; Si 1.11 -3.57 0.43; Co -0.91 -3.62 -1.10; Si -1.27 2.80 2.42; Co 0.23 0.80 -3.83; Si 1.07 -1.36 -3.62; Si 2.49 0.92 -3.01; O -2.01 1.66 3.28; Si -0.92 4.03 -0.98; O 2.57 -0.74 3.45; Co -1.03 3.03 -2.98; Si 1.17 -1.17 4.12; O 2.03 -3.57 1.78; Co 3.33 -1.36 -2.68; Co 1.20 4.00 -1.70; Si -3.55 -2.51 -1.37; Si -4.18 1.80 -1.46; O -0.13 3.58 3.20; O -1.95 -3.08 3.24; Co 3.27 -3.47 -1.08; O -2.40 3.85 1.92; Si 1.11 3.03 -3.74; Si -2.02 -3.56 -3.04; Si -3.30 -1.30 -3.68; O 0.66 0.00 5.12; Co 0.18 -3.58 -3.76; Si -1.12 -0.51 -5.06; Si 3.29 4.05 -0.74; Si 2.35 -3.63 -3.03; Si -3.01 4.33 0.48; Co 1.15 -5.02 -1.30; Si -3.47 1.31 3.90; Co -3.29 3.99 -1.70; Co 3.38 3.09 -2.98; O -4.60 1.26 2.74; O 1.60 2.47 4.81; Co -1.95 1.71 -5.08; O 1.45 -2.56 4.89; O -3.41 -0.15 4.57; Si 1.22 3.83 4.05; Co -4.17 0.82 -3.82; O 2.46 4.26 3.10; Si -3.27 3.05 -3.82; Co 2.40 1.75 -5.14; Si 3.12 -4.52 2.50; Co -2.00 -2.61 -5.07; Si -1.57 -5.82 -0.51; Si 3.28 -0.52 -5.08; Co 1.16 -0.44 -5.97; Si 1.02 1.39 5.87; Co 2.39 -2.62 -5.06; Si 0.27 1.68 -5.97; Si 0.33 6.10 -1.59; Si -3.23 -3.63 4.05; Si -1.92 5.25 -2.99; O 4.26 -3.57 3.08; Co -2.00 5.99 -0.71; O -4.72 4.21 0.95; Co -1.13 -5.66 -2.84; Si 0.26 -2.69 -5.88; Co 0.22 5.18 -3.87; Si 3.49 -5.47 -0.20; O -1.84 -6.13 1.09; O 2.16 6.02 1.09; Si -1.10 3.87 -5.18; Si 2.48 5.28 -3.00; O -3.83 2.44 5.00; Co 2.45 6.26 -0.78; Co -3.24 -0.43 -5.99; O 3.76 -5.55 1.42; O -0.03 -6.17 2.98; Si 1.04 -5.77 -3.58; O -0.29 2.00 6.57; Co 4.56 -3.53 -3.76; Si -3.59 -1.17 5.80; O -3.55 -2.71 5.32; O 2.42 -5.39 3.66; Si 0.87 -3.58 5.99; Si -1.12 -4.89 -5.11; O -2.30 -0.96 6.75; O 0.91 5.03 5.09; Co 3.29 -5.77 -2.92; O -0.43 -2.92 6.65; O 0.43 -4.98 5.29; Co 1.16 3.91 -6.08; Co 0.05 -7.19 -1.42; O 2.19 1.14 6.96; Si 1.03 -6.00 4.19; Co -1.02 -1.37 -7.21; O -0.94 7.32 0.65; Si -4.09 1.69 -5.97; Co 5.42 -4.87 -1.54; Si -1.12 -7.07 2.19; O -3.12 4.98 4.70; Si -4.16 6.11 -1.46; O -1.90 6.67 3.10; O 3.76 -0.96 6.55; Co 2.35 -7.21 -0.90; Si -1.92 0.87 -7.37; Co -4.16 5.20 -3.86; Si -3.52 3.84 5.76; Si 3.27 -4.88 -5.11; Co 1.14 -4.86 -5.98; Si 2.47 0.86 -7.36; Co -3.23 3.92 -6.05; Si -1.26 -1.87 7.57; Si -5.61 5.24 2.02; Co -1.03 2.99 -7.31; Si 4.63 -2.69 -5.91; Co -1.07 7.36 -2.89; O -4.45 6.11 2.72; O -2.27 3.72 6.77; Co 3.36 -1.36 -7.24; Si -3.30 6.32 3.84; Si -1.19 2.87 7.60; Co -1.98 6.11 -5.13; Co 0.22 0.85 -8.18; O -0.24 -0.80 8.20; Si -1.31 7.85 2.17; Si 1.10 -1.31 -8.12; Si 3.19 0.08 7.66; Si 1.06 -8.21 0.56; Si -1.95 -3.52 -7.28; O 2.04 -3.89 7.07; Co 2.41 6.11 -5.16; Co -3.26 -4.84 -5.98; O -0.39 -8.27 1.37; Si -0.96 8.30 -0.77; Si 1.08 7.42 -3.82; Si 2.45 -3.51 -7.30; Si -5.48 3.90 -5.20; Si 0.27 6.05 -6.00; Si -1.85 -7.85 -2.89; Co 3.38 2.99 -7.30; Co 1.15 8.33 -1.76; Si 4.62 -7.14 -1.48; O -2.10 -7.81 3.21; Si 5.44 -5.71 -3.71; Si 1.16 6.47 5.75; Co 0.20 -3.53 -8.08; Si 2.40 -7.95 -2.97; Si 1.07 3.05 -8.25; Co -1.98 -7.02 -5.07; Si -3.30 -1.30 -8.15; Co 0.22 -8.02 -3.85; Si -3.28 7.40 -3.78; Co -3.24 8.20 -1.56; Co 2.35 -7.01 -5.07; O 1.36 -7.44 4.83; O 5.77 -5.15 4.57; O 1.94 -8.57 1.91; O -0.03 8.53 2.85; O 1.62 7.55 4.63; O -1.92 1.91 8.65; O 2.33 -0.69 8.79; O -4.88 4.24 6.54; Si 0.24 -7.09 -5.95; O -0.21 3.91 8.39; Co -4.15 0.84 -8.23; Si -1.92 5.25 -7.38; O -2.08 -2.81 8.59; O -4.28 0.83 8.21; Co -1.05 -5.78 -7.26; Si -3.26 3.08 -8.24; Si 2.46 5.24 -7.40; O 3.92 -5.66 6.42; Si -4.11 6.06 -6.00; O -0.24 6.96 6.41; Si 0.83 -0.69 9.40; Si -1.10 -0.58 -9.49; O -2.29 -6.36 6.79; Si 3.20 -4.88 7.62; Co -5.43 7.38 -2.98; O 2.31 6.35 6.87; O -3.74 7.55 4.80; Co 0.20 5.19 -8.22; Si -1.12 8.25 -5.15; Co 3.32 -5.77 -7.23; Co 2.46 1.74 -9.41; Co -1.91 1.72 -9.55; Co -1.96 -2.64 -9.34; Co 4.54 -7.96 -3.82; Si 5.27 -6.19 5.71; Si -3.19 1.19 9.36; Co 4.56 -3.55 -8.13; Si 1.07 -5.69 -8.14; Co 2.45 -2.63 -9.37; O 2.35 4.46 8.69; Si -5.51 8.37 -0.90; Si 3.30 -0.51 -9.65; Co 1.13 -0.40 -10.16; O 4.33 -4.05 8.40; Co 1.12 8.30 -6.03; O 0.64 0.68 10.29; Si 4.66 -7.08 -5.94; O 4.90 -7.62 5.07; Si -1.12 3.88 -9.57; Si 0.94 4.29 9.43; Co -1.04 7.39 -7.29; O -0.11 -6.41 8.29; O -0.48 -8.29 6.46; O 0.58 -2.00 10.32; O -2.64 -0.04 10.22; Si -1.21 -7.32 7.52; Co -4.16 5.21 -8.21; Si -1.09 -4.79 -9.49; Si 0.32 -2.59 -10.42; O 2.47 -5.97 8.59; Si -5.50 5.28 7.62; Co -3.25 8.33 -6.05; Co -3.24 -0.41 -10.32; Si -1.14 7.73 7.50; Si 5.48 -8.62 3.93; Si 0.00 1.39 -10.88; O -1.75 6.68 8.54; Si -1.95 -7.90 -7.40; Si 2.45 -7.91 -7.35; Si -3.49 8.84 5.72; Si 1.06 7.43 -8.19; O 1.13 3.14 10.61; O -4.29 6.06 8.34; O -2.33 8.55 6.80; Co 1.12 4.02 -10.38; Si -5.52 8.27 -5.17; Si 1.08 -6.20 9.36; O -4.01 2.23 10.31; Si 3.29 -4.94 -9.60; Co 1.11 -4.72 -10.20; Si 5.44 -5.74 -8.15; Si 5.47 -3.48 9.37; Si -4.09 1.86 -10.48; Co 0.19 -7.97 -8.26; Co -1.89 6.19 -9.48; O -2.71 4.77 10.12; Co 2.39 6.12 -9.48; Si -3.28 7.45 -8.23; O -2.61 -4.70 10.26; Si -3.03 6.12 9.36; Co -3.25 4.09 -10.38; Co -3.24 -4.70 -10.13; O 4.76 -2.43 10.37; O 0.77 -5.06 10.48; Si 4.64 -2.58 -10.42; Co -5.41 7.40 -7.30; Si -5.46 3.88 -9.68; O 0.67 5.57 10.41; Co 2.31 -7.04 -9.40; Co -1.87 -6.97 -9.56; O -2.00 -8.26 8.57; O -0.22 8.81 8.29; Co 4.59 -7.91 -8.14; Si 0.28 6.30 -10.74; Si 0.22 -6.80 -10.52; Si -4.19 6.14 -10.34; Si -1.09 8.34 -9.57; O 1.05 -7.41 10.51; O 5.02 -6.96 10.03; O -3.46 7.28 10.50; O 1.12 8.02 10.47; Co 1.15 8.49 -10.21; Si 5.34 -8.38 9.31; Co -3.22 8.28 -10.55; Si -5.47 8.26 -9.61; Si 5.90 -6.13 11.15"}, "notes_on_the_results": {"doubts": ["r²SCAN gives CoSi moments here that are probably that functional's error, and which have moved its values at such interfaces by up to about 30%. So the other methods are the better guide.", "In r²SCAN, in the perfect crystal, the final single point has forces of up to 0.46 eV/Å, so the form may lie somewhat lower.", "In r²SCAN and PBEsol, at the interface, the cell without the guest is magnetic, which may be an artefact.", "In RPBE, at the interface, there's no value. Another form or spin state lies over 0.05 eV below r²SCAN's lowest there, in that method."]}, "run_times": ["relaxations with the learned potential PET-MAD, which propose the guest's sites, 4 runs (128 to 281 atoms): 396 to 3,065 s each on 16 vCPUs (AMD EPYC, Intel Xeon).", "r²SCAN relaxation, 4 runs (128 to 129 atoms): 108 to 487 s each on 8 vCPUs (AMD EPYC, Intel Xeon).", "r²SCAN single point, with a search for lower electronic states, in the DFT code, 13 runs (128 to 282 atoms): 33 to 675 s each on one H200.", "r²SCAN single point, with a search for lower electronic states, in the DFT code, 10 runs (129 to 282 atoms): 67 to 998 s each on one H100.", "PBEsol stresses of the perfect crystal, for its lattice, in the DFT code (8 atoms): 11 s on 16 vCPUs (AMD EPYC).", "PBEsol single point, with a search for lower electronic states, in the DFT code, 3 runs (128 to 281 atoms): 22 to 103 s each on one H200.", "RPBE stresses of the perfect crystal, for its lattice, in the DFT code (8 atoms): 11 s on 16 vCPUs (AMD EPYC).", "RPBE single point, with a search for lower electronic states, in the DFT code, 5 runs (128 to 282 atoms): 27 to 99 s each on one H100.", "r²SCAN relaxation, 20 runs (281 to 282 atoms): 17 to 123 s each on one H200.", "r²SCAN relaxation, in which at least one calculation stopped for want of memory: 3,009 s on 16 vCPUs (AMD EPYC).", "r²SCAN relaxation, 13 runs (281 to 282 atoms): 24 to 170 s each on one H100.", "PBEsol single point, with a search for lower electronic states, in the DFT code, 4 runs (281 to 282 atoms): 49 to 218 s each on one H100.", "RPBE single point, with a search for lower electronic states, in the DFT code, 2 runs (281 atoms): 36 to 115 s each on one H200."]}